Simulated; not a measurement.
{"formula": "ScFe3Ge2", "space_group": "P6_3/mmc", "property": "magnetocrystalline anisotropy and orbital moments", "method": {"name": "r²SCAN with spin–orbit coupling, in the projected form, by second variation, summed by tetrahedra", "program": "dft", "known_error": "On 20 ferromagnetic metals in our tests, given their measured structures and orders, it had the measured easy direction for 16 and the anisotropy constant within a factor of two for 10, but another order can reverse its sign. r²SCAN has no unique form for spins that can tilt. On 60 random magnets with small cells, in the DFT code but with smearing, older PAW data and coarser k-meshes, the spin–orbit part in its multicollinear form, which we trust less, differed from the projected form's by a median of 21%, and had the other sign for 6. In the projected form, second variation came within 10% of self-consistent runs for 56 of the 58 of those that had both."}, "notes": ["These values belong to the calculated collinear order, which may well not be the real one, and another order would have others.", "The anisotropy field is 2K/M, the magnetic hardness is √(K/μ₀M²), and the bound on the energy product is for a coercivity as large as that field.", "The anisotropy is for 0 K, and includes the dipolar energy. We haven't tested the orbital moments against measurements.", "An element's sites are numbered as they come in the structure.", "The remaining notes are on the crystal's structure and ground state.", "r²SCAN puts the magnetic metals Cr, Fe and Co too low in energy beside many of their compounds, so one that has been made can seem unstable, most of all where that element is among its competing phases.", "r²SCAN can give a metal moments that are too large, or that the real one lacks, and can choose the wrong order."], "caution": "The crystal's structure or ground state is in some doubt; see the notes after the results.", "structure": {"cell": {"a": 3.993, "c": 12.822}, "sites": [["Sc", "2b", 0, 0, 0.25], ["Fe", "2a", 0, 0, 0], ["Fe", "4f", "1/3", "2/3", 0.072], ["Ge", "4f", "1/3", "2/3", 0.6217]], "relaxed_in": "r²SCAN", "starting_structure": "a calculated one from the Alexandria database"}, "values": {"anisotropy_constant_MJ_per_m3": 0.27, "anisotropy_energy_meV_per_magnetic_atom": 0.05, "easy_axis": "c", "direction_is_clear_of_the_k_point_error": true, "anisotropy_field_T": 0.79, "magnetic_hardness_parameter": 0.67, "bound_on_the_energy_product_kJ_per_m3": 149, "spin_magnetisation_T": 0.87, "orbital_moments_μB": {"spins along c": {"Sc": -0.013, "Fe1": 0.046, "Fe2": 0.056}, "spins along a": {"Sc": -0.019, "Fe1": 0.047, "Fe2": 0.062}}}, "ground_state": {"method": "r²SCAN", "program": "dft", "energy_above_hull_meV_per_atom": 42, "magnetic_order": "ferromagnetic", "kind_of_order_is_decided_in_this_method": false}, "notes_on_the_results": {"notes": ["Spin–orbit coupling is added to the collinear state by second variation. In r²SCAN the spin moments within atomic spheres are Sc −0.22, Fe1 2.78, Fe2 2.20, Ge −0.05 μB.", "The easy axis is c. Spins at right angles to it, along a, cost 0.050 meV per magnetic atom more, so K = 0.271 MJ/m³, to within about 0.025 from the k-points and how they are summed.", "In meV per magnetic atom, the energy along a less that along c is made of +0.119 from spin–orbit coupling in second variation with smearing, −0.009 from removing the smearing and −0.059 from the dipolar fields between the atoms (without a sample's shape). Half the change in each element's spin–orbit energy is Sc −0.002, Fe +0.100, Ge +0.019. That splits what two elements cause together equally between them, and would add up to the first part if second order were exact.", "Orbital moments are means over a site's atoms, projected on orthogonalised (Löwdin) atomic orbitals, in second variation, and positive where parallel to the atom's spin.", "The dipolar part is summed over the spin density of the run without spin–orbit coupling. It leaves out each atom's field on itself, taking an atom to be all the points that lie nearest to it.", "In its projected form, r²SCAN sees the spin density only along the direction that is being tested, so a tilt of the spins away from that direction has no exchange field.", "The finest k-mesh has 2,400 points. The directions' energies are summed on it by tetrahedra, which have no smearing but converge more slowly with the k-mesh. The density, the spin and orbital moments and the elements' shares have a Gaussian smearing of 0.1 eV. The PAW data and the cutoff, of 561 eV, are the defaults of the DFT code.", "The remaining notes are on the crystal's structure and ground state.", "The magnetic order is undecided, since the lowest states are too close to rank with confidence."]}, "run_times": {"this_property": ["r²SCAN single point (12 atoms, 300 k-points, spin-polarised): 20 s on 4 vCPUs (Intel Xeon).", "NumPy and SciPy, dipolar sum over the spin density: 6 s on 4 vCPUs (Intel Xeon).", "r²SCAN single point with force-theorem magnetic anisotropy, continued from the converged state (12 atoms, 300 k-points, 2,400-point k-mesh for the non-self-consistent bands, spin-polarised): 2.9 min on 4 vCPUs (Intel Xeon).", "Together these used 13 vCPU-minutes."]}}